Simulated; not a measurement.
{"formula": "Zr2CuZn", "space_group": "P4/mmm", "property": "relaxed structure and formation energy", "method": {"name": "r²SCAN", "program": "dft", "known_error": "On alloys and other crystals with few anions or none in our tests, it missed measured formation enthalpies by 0.05 eV per atom and volumes by 1.5% on average. Its competing phases and elements may have used any of our builds. Put on one zero, their energies agreed within 0.13 meV per atom in nine of ten, but about one magnetic run in fifty ended in another state."}, "notes": ["A learned potential took the relaxation's first steps, and DFT finished it. No distortion of lower symmetry was looked for, except any that an order of spins or orbitals brings, so the crystal may be unstable against one.", "The hull is built from a list of measured and predicted phases of these elements, in the same method. Most of those were relaxed by a learned potential and then loosely by DFT, which in a few left the potential's cell as it was.", "In our tests the cohesive energies of 22 transition metals missed by 0.4 eV per atom on average, and a compound carries its elements' errors in proportion.", "The states at the Fermi level are averaged over about 0.1 eV.", "The formation energy is relative to ω-Zr (lower in r²SCAN than its usual form), fcc Cu and hcp Zn."], "values": {"formation_energy_eV_per_atom": -0.189, "energy_above_hull_meV_per_atom": 54, "cohesive_energy_eV_per_atom": 4.38, "band_gap_eV": 0.0, "states_at_fermi_level_per_eV_per_atom": 1.1, "unenhanced_sommerfeld_coefficient_mJ_per_K2_per_mol_of_atoms": 2.6, "density_g_per_cm3": 7.25, "volume_Å3_per_atom": 17.82, "magnetic_order": "none", "dimensions_of_bonding": 3, "is_polar": false, "nearest_neighbours_Å": {"Zr–Cu": 2.85, "Zr–Zn": 2.85}, "neighbours": {"Zr": "4 Cu at 2.85 Å, 4 Zn at 2.85 Å and 6 Zr (4 at 3.28 and 2 at 3.31 Å)", "Cu": "8 Zr at 2.85 Å, 4 Zn at 3.28 Å and 2 Cu at 3.31 Å", "Zn": "8 Zr at 2.85 Å, 4 Cu at 3.28 Å and 2 Zn at 3.31 Å"}, "lowest_mixture_of_other_formulas": [{"formula": "ZrZn", "space_group": "Pm-3m", "share_of_atoms": 0.5, "formation_energy_eV_per_atom": -0.322, "structure_is_from": "the Materials Project"}, {"formula": "Zr7Cu10", "space_group": "Cmce", "share_of_atoms": 0.327, "formation_energy_eV_per_atom": -0.183, "structure_is_from": "the Materials Project"}, {"formula": "Zr2Cu", "space_group": "I4/mmm", "share_of_atoms": 0.173, "formation_energy_eV_per_atom": -0.128, "structure_is_from": "the Materials Project"}], "energy_above_that_mixture_meV_per_atom": 54}, "structure": {"cell": {"a": 4.643, "c": 3.307}, "sites": [["Zr", "2e", 0, 0.5, 0.5], ["Cu", "1a", 0, 0, 0], ["Zn", "1c", 0.5, 0.5, 0]], "relaxed_in": "r²SCAN", "before_relaxation": {"source": "a calculated one from the Alexandria database", "space_group": "P4/mmm", "cell": {"a": 4.672, "c": 3.327}, "sites": [["Zr", "2e", 0, 0.5, 0.5], ["Cu", "1a", 0, 0, 0], ["Zn", "1c", 0.5, 0.5, 0]]}}, "notes_on_the_results": {"notes": ["Another structure of this formula, one from Alexandria in space group P4/mmm too but with its atoms arranged differently, lies 8 meV per atom below the crystal. That structure has a formation energy of −0.197 eV per atom and 17.8 Å³ per atom, and is listed with 4 atoms in its primitive cell. On its own mesh of k-points, that structure's gap is zero in r²SCAN.", "Weak moments appear on a coarse mesh of k-points, but not on the finest."]}, "run_times": {"relaxation_and_ground_state": ["The learned potential PET-MAD, first guess at the structure, which DFT may not use (4 atoms): 12 s on 4 vCPUs (AMD EPYC).", "r²SCAN single point, 14 runs: from 6 s (4 atoms, 175 k-points, spin-polarised) to 74 s (8 atoms, 216 k-points, spin-polarised, light settings) on 4 vCPUs (Intel Xeon), summing to 6.0 min.", "r²SCAN relaxation (4 atoms, 504 k-points, spin-polarised, 6 steps): 27 s on 4 vCPUs (Intel Xeon).", "r²SCAN relaxation, 3 runs (4 atoms, 2,744 k-points, 5 steps): from 22 s to 45 s (spin-polarised) on 16 vCPUs (Intel Xeon), summing to 97 s.", "r²SCAN single point with band energies (4 atoms, 588 k-points, bands at 282 k-points): 14 s on 4 vCPUs (Intel Xeon).", "Together these used 54 vCPU-minutes."]}}